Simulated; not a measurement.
{"formula": "CdAl4As4Se", "space_group": "R3m", "property": "point defect", "of": {"defect": "C on As's site", "site": ["As", "3a", 0, 0, 0.8473]}, "method": {"name": "HSE06 supercell at one k-point, with the atoms held where r²SCAN left them after a search in PBEsol, and corrected for its size", "program": "VASP 6.6.1, with our DFT code for the band gap and the permittivities, and pydefect 0.10.1 for the correction", "known_error": "Only two deep acceptors' levels were checked, which were 0.06 and 0.13 eV deeper than measured."}, "notes": ["Only the nearest neighbours are listed, so longer bonds may be left out.", "A shallow level's depth isn't the hybrid's own, since the model takes its mass and permittivity from the study in r²SCAN.", "The remaining notes are on the crystal's structure and ground state.", "The gap in r²SCAN is typically 20 to 30% too narrow, by our tests."], "caution": "Some of these results are doubtful; see the notes after them.", "structure": {"cell": {"a": 4.05, "c": 50.354}, "sites": [["Cd", "3a", 0, 0, 0], ["Al", "3a", 0, 0, 0.1964], ["Al", "3a", 0, 0, 0.4], ["Al", "3a", 0, 0, 0.5944], ["Al", "3a", 0, 0, 0.7982], ["As", "3a", 0, 0, 0.0512], ["As", "3a", 0, 0, 0.2455], ["As", "3a", 0, 0, 0.4491], ["As", "3a", 0, 0, 0.8473], ["Se", "3a", 0, 0, 0.642]], "relaxed_in": "r²SCAN", "starting_structure": "a calculated one, made by putting other elements into a structure from the Materials Project or the Crystallography Open Database and relaxing it with the learned potential PET-OMat"}, "values": {"host_band_gap_eV": 2.24, "stable_charges": [0, -1], "transition_levels": [{"charges": "0/-1", "above_valence_band_eV": 0.09, "below_conduction_band_eV": 2.15, "kind": "shallow acceptor"}]}, "ground_state": {"method": "r²SCAN", "program": "our DFT code", "energy_above_hull_meV_per_atom": 11, "magnetic_order": "none"}, "notes_on_the_results": {"notes": ["Charges from +1 to −1 were calculated, in a supercell of 70 atoms whose images lie 10.7 Å apart. There, at one mean-value k-point, away from Γ, VASP relaxed ten defect structures with PBEsol, and then, with r²SCAN, the best at each charge that the defect held. A relaxation stops, often at its first step in the second functional, once it is predicted to gain under 4 meV more in the first or 8 meV in the second, and that gain is counted. One that runs out of steps may have up to 50 meV left. The size correction (after Kumagai and Oba) uses a static permittivity of 10.2 to 10.5 by axis. Of three sites it is on the one that is lowest at a charge of −1, by 0.11 and 0.49 eV in PBEsol. Its other charges were started only there, and on another site its levels may differ. Of the four sites that As has, only three were calculated.", "VASP then ran HSE06 on two of the defect's structures and on the perfect cell, with the atoms held. Those are the states that were stable in r²SCAN or might become so, and the hybrid hasn't tested any other charge. The valence-band top is the perfect cell's highest level, moved by r²SCAN's step from its k-point to the true top, and the gap of 2.2 eV is HSE06's by our DFT code.", "As the Fermi level rises through the gap, the defect's charge goes from 0 to −1. (0/−1) is shallow: no deeper state of its hole was found, and a hydrogen-like model with a calculated band mass of 0.67 free-electron masses binds it by roughly 0.086 eV. No positive state was found to be stable in the gap.", "Counting from the valence-band top, the study from r²SCAN's energies, in the same gap, has (0/−1) shallow, about 0.086 eV from the valence-band top by a hydrogen-like model.", "At a charge of −1, it has 4 Al at 2.03 Å, where As had 4 Al at 2.47 Å.", "In HSE06 some of the charge is in a band at a charge of 0, so that state is left out.", "These further numbers aren't settled. A state at a charge of 0 isn't counted, since some of the charge is in a band. If it is counted, then by HSE06's own states, at 0 and −1, (0/−1) lies 0.18 eV above the valence-band top. The energy of so spread a hole depends on the cell. At its one k-point, the perfect crystal's highest filled level lies 0.12 eV below the valence-band top, and the hole gains up to 0.08 eV by exchange with itself."]}, "run_times": {"this_property": ["Our DFT code, r²SCAN single point (10 atoms, 49 k-points): 10 s on 4 vCPUs (AMD EPYC).", "Our DFT code, HSE06 single point with band energies (10 atoms, 49 k-points, bands at 1 k-point): 46 s on 16 vCPUs (AMD EPYC).", "Our DFT code, r²SCAN single point with band energies (10 atoms, 100 k-points, bands at 4 k-points): 12 s on 4 vCPUs (AMD EPYC).", "Our DFT code, r²SCAN DFPT Γ-point phonons, permittivity and Born charges with their ground state (10 atoms, 100 k-points, 675-point k-mesh for the density and further k-points of its own for the field's response): 54 s on 16 vCPUs (AMD EPYC).", "pydefect, finite-size charge corrections, 10 runs: 2 to 3 s each on 4 vCPUs (AMD EPYC), summing to 22 s.", "Its runs, timed or not, include those on the perfect crystal, and the semilocal search for the defect's structures."]}}